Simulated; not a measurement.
{"series": "Fe on Mg's site in different crystals", "what_changes": "the host, in order of its band gap", "about": "These values are gathered from the members' own records, and the series may have further members that aren't given here. A pair of members is compared in the methods that have both. The methods disagree on it if two put it in opposite orders, each by more than any stated margin, and it's otherwise too close to tell if one is within that margin. Signs are counted likewise. A percentage is null where the mean size is within the margin. Agreement between methods doesn't show that they're right.", "quantities": [{"quantity": "the donor level, at which it stops being positive, in eV below the conduction-band bottom", "methods_and_checks": ["Each member is one guest atom in a supercell at one k-point, corrected for the cell's size, and usually by a larger cell in r²SCAN, which in narrow gaps has four. With VASP its structures were searched for in PBEsol and relaxed in r²SCAN, with rVV10 where that is named. The hybrids HSE06 and DD-RSH-CAM, in our DFT code, start mainly from those and from each other's, and r²SCAN's levels are set against HSE06's band edges, so the three aren't independent. Spin–orbit coupling is left out. Where an element has several sites, members may be on different ones. A value that isn't settled is left out, and the members' own records have further doubts. On 104 measured levels r²SCAN was 14% of the gap off on average, which passed our mark. It missed on 3d metals on a site and in Ge. On 105 measured levels HSE06 was 13% of the gap off on average, which passed our mark. It missed on 3d metals on a site, on interstitials and in Ge. On 98 measured levels DD-RSH-CAM was 16% of the gap off on average, which passed our mark. It missed on 3d metals on a site, on interstitials, in Ge, on single acceptors, on interstitial hydrogen and on 3d metals. The tests of the method as it's run here weren't blind: the calculation, and our rules for which values count, were refined after results on those cases had been seen, though nothing was fitted to them. In earlier blind tests against measurement, all three passed our mark on hydrogen and missed it on single donors, and r²SCAN passed it on 3d metals and missed it on single acceptors. A level in the gap is never negative, so the tally of signs says nothing here."], "members": [{"member": "MgZn7Se8 (F-43m)", "r²SCAN": 1.59, "HSE06": 2.06, "DD-RSH-CAM": 2.47}, {"member": "MgZn3Se4 (P-43m)", "r²SCAN": 1.65, "HSE06": 2.13, "DD-RSH-CAM": 2.55}, {"member": "Mg3CdTe4 (P-43m)", "r²SCAN+rVV10": 1.92, "HSE06": 2.49, "DD-RSH-CAM": 3.07}, {"member": "MgZnSe2 (P-4m2)", "r²SCAN+rVV10": 1.87, "HSE06": 2.32, "DD-RSH-CAM": 2.8}, {"member": "MgZnO2 (Pmc2_1)", "r²SCAN": 0.56, "HSE06": 0.83, "DD-RSH-CAM": 1.08}, {"member": "MgO (Fm-3m)", "note": "It has no larger supercell.", "r²SCAN": 3.29, "HSE06": 3.58, "DD-RSH-CAM": 3.83}, {"member": "MgAl2O4 (Fd-3m)", "r²SCAN": 3.4, "HSE06": 3.78, "DD-RSH-CAM": 4.19}, {"member": "MgF2 (P4_2/mnm)", "note": "It has no larger supercell.", "r²SCAN": 5.04, "HSE06": 5.18, "DD-RSH-CAM": 6.22}], "agreement": {"margin": 0.05, "all methods": {"on_each_member's_sign": {"agree": 8, "disagree": 0}, "on_each_pair's_order": {"agree": 27, "disagree": 0, "too_close_to_tell": 1}}, "DD-RSH-CAM against HSE06": {"on_each_member's_sign": {"agree": 8, "disagree": 0}, "on_each_pair's_order": {"agree": 28, "disagree": 0}, "mean_difference": 0.48, "mean_absolute_difference_as_percent_of_the_mean_size": 17.2, "mean_absolute_difference_in_changes_between_members_as_percent_of_their_mean_size": 17.0}, "r²SCAN against HSE06": {"on_each_member's_sign": {"agree": 6, "disagree": 0}, "on_each_pair's_order": {"agree": 15, "disagree": 0}, "mean_difference": -0.338, "mean_absolute_difference_as_percent_of_the_mean_size": 11.6, "mean_absolute_difference_in_changes_between_members_as_percent_of_their_mean_size": 8.4}, "r²SCAN+rVV10 against HSE06": {"on_each_member's_sign": {"agree": 2, "disagree": 0}, "on_each_pair's_order": {"agree": 0, "disagree": 0, "too_close_to_tell": 1}, "mean_difference": -0.51, "mean_absolute_difference_as_percent_of_the_mean_size": 21.2, "mean_absolute_difference_in_changes_between_members_as_percent_of_their_mean_size": 70.6}}}, {"quantity": "the acceptor level, at which it turns negative, in eV above the valence-band top", "methods_and_checks": ["Each member is one guest atom in a supercell at one k-point, corrected for the cell's size, and usually by a larger cell in r²SCAN, which in narrow gaps has four. With VASP its structures were searched for in PBEsol and relaxed in r²SCAN, with rVV10 where that is named. The hybrids HSE06 and DD-RSH-CAM, in our DFT code, start mainly from those and from each other's, and r²SCAN's levels are set against HSE06's band edges, so the three aren't independent. Spin–orbit coupling is left out. Where an element has several sites, members may be on different ones. A value that isn't settled is left out, and the members' own records have further doubts. On 104 measured levels r²SCAN was 14% of the gap off on average, which passed our mark. It missed on 3d metals on a site and in Ge. On 105 measured levels HSE06 was 13% of the gap off on average, which passed our mark. It missed on 3d metals on a site, on interstitials and in Ge. On 98 measured levels DD-RSH-CAM was 16% of the gap off on average, which passed our mark. It missed on 3d metals on a site, on interstitials, in Ge, on single acceptors, on interstitial hydrogen and on 3d metals. The tests of the method as it's run here weren't blind: the calculation, and our rules for which values count, were refined after results on those cases had been seen, though nothing was fitted to them. In earlier blind tests against measurement, all three passed our mark on hydrogen and missed it on single donors, and r²SCAN passed it on 3d metals and missed it on single acceptors. A level in the gap is never negative, so the tally of signs says nothing here."], "members": [{"member": "MgZn7Se8 (F-43m)", "note": "None was found in HSE06 and DD-RSH-CAM. None is counted, though there may be one, in r²SCAN."}, {"member": "MgZn3Se4 (P-43m)", "note": "None was found in HSE06 and DD-RSH-CAM.", "r²SCAN": 2.59}, {"member": "Mg3CdTe4 (P-43m)", "note": "None was found in DD-RSH-CAM.", "r²SCAN+rVV10": 2.33, "HSE06": 2.54}, {"member": "MgZnSe2 (P-4m2)", "note": "None was found in HSE06 and DD-RSH-CAM.", "r²SCAN+rVV10": 2.89}, {"member": "MgZnO2 (Pmc2_1)", "note": "None was found in each method."}, {"member": "MgO (Fm-3m)", "note": "It has no larger supercell.", "r²SCAN": 5.99, "HSE06": 6.03, "DD-RSH-CAM": 8.37}, {"member": "MgAl2O4 (Fd-3m)", "note": "None is counted, though there may be one, in DD-RSH-CAM.", "r²SCAN": 6.72, "HSE06": 6.89}, {"member": "MgF2 (P4_2/mnm)", "note": "It has no larger supercell.", "r²SCAN": 8.9, "HSE06": 9.14, "DD-RSH-CAM": 13.44}], "agreement": {"margin": 0.05, "all methods": {"on_each_member's_sign": {"agree": 4, "disagree": 0}, "on_each_pair's_order": {"agree": 3, "disagree": 0}}, "HSE06 against r²SCAN": {"on_each_member's_sign": {"agree": 3, "disagree": 0}, "on_each_pair's_order": {"agree": 3, "disagree": 0}, "mean_difference": 0.15, "mean_absolute_difference_as_percent_of_the_mean_size": 2.1, "mean_absolute_difference_in_changes_between_members_as_percent_of_their_mean_size": 6.9}, "DD-RSH-CAM against r²SCAN": {"on_each_member's_sign": {"agree": 2, "disagree": 0}, "on_each_pair's_order": {"agree": 1, "disagree": 0}, "mean_difference": 3.46, "mean_absolute_difference_as_percent_of_the_mean_size": 46.5, "mean_absolute_difference_in_changes_between_members_as_percent_of_their_mean_size": 74.2}}}, {"quantity": "formation energy from the elements at 0 K, with the Fermi level in mid-gap, in eV", "methods_and_checks": ["The guest comes from its element at 0 K, and any atom that it replaces returns to its own, so no compound limits their chemical potentials. The Fermi level is in the middle of HSE06's gap, and each method has its own lowest charge there. The elements have r²SCAN's structures and magnetic orders in each method, but for weak moments and moves worth under 0.05 eV, and any change that r²SCAN found in a larger supercell is added in each. Unless it's noted otherwise, the r²SCAN and rev-vdW-DF2 values are VASP's, shifted by our DFT code's difference from it on single points in r²SCAN. The HSE06 value comes from the same code and supercells as its levels, with no dispersion forces. The rev-vdW-DF2 value comes from single points in VASP on r²SCAN's structures and spins, at each charge within 0.5 eV of the lowest in r²SCAN. HSE06's and rev-vdW-DF2's formation energies haven't been checked against measurements."], "members": [{"member": "MgZn7Se8 (F-43m)", "note": "HSE06's value rests on elemental Fe, and a hybrid is poorly suited to a magnetic metal.", "r²SCAN": 2.31, "HSE06": 1.34, "rev-vdW-DF2": 2.62}, {"member": "MgZn3Se4 (P-43m)", "note": "HSE06's value rests on elemental Fe, and a hybrid is poorly suited to a magnetic metal.", "r²SCAN": 2.36, "HSE06": 1.38, "rev-vdW-DF2": 2.67}, {"member": "Mg3CdTe4 (P-43m)", "note": "HSE06's value rests on elemental Fe, and a hybrid is poorly suited to a magnetic metal.", "r²SCAN+rVV10": 2.39, "HSE06": 1.36, "rev-vdW-DF2": 2.62}, {"member": "MgZnSe2 (P-4m2)", "note": "HSE06's value rests on elemental Fe, and a hybrid is poorly suited to a magnetic metal.", "r²SCAN+rVV10": 2.4, "HSE06": 1.36, "rev-vdW-DF2": 2.65}, {"member": "MgZnO2 (Pmc2_1)", "note": "HSE06's value rests on elemental Fe, and a hybrid is poorly suited to a magnetic metal.", "r²SCAN": 2.07, "HSE06": 1.37, "rev-vdW-DF2": 2.6}, {"member": "MgO (Fm-3m)", "note": "HSE06's value rests on elemental Fe, and a hybrid is poorly suited to a magnetic metal. It has no larger supercell.", "r²SCAN": 3.64, "HSE06": 2.57, "rev-vdW-DF2": 4.24}, {"member": "MgAl2O4 (Fd-3m)", "note": "The charge in mid-gap is +1 in r²SCAN, 0 in HSE06, +1 in rev-vdW-DF2. HSE06's value rests on elemental Fe, and a hybrid is poorly suited to a magnetic metal.", "r²SCAN": 3.43, "HSE06": 2.6, "rev-vdW-DF2": 3.96}, {"member": "MgF2 (P4_2/mnm)", "note": "HSE06's value rests on elemental Fe, and a hybrid is poorly suited to a magnetic metal. It has no larger supercell.", "r²SCAN": 4.45, "HSE06": 3.31, "rev-vdW-DF2": 5.17}], "agreement": {"margin": 0.1, "all methods": {"on_each_member's_sign": {"agree": 8, "disagree": 0}, "on_each_pair's_order": {"agree": 17, "disagree": 0, "too_close_to_tell": 11}}, "rev-vdW-DF2 against HSE06": {"on_each_member's_sign": {"agree": 8, "disagree": 0}, "on_each_pair's_order": {"agree": 17, "disagree": 0, "too_close_to_tell": 11}, "mean_difference": 1.41, "mean_absolute_difference_as_percent_of_the_mean_size": 73.5, "mean_absolute_difference_in_changes_between_members_as_percent_of_their_mean_size": 28.4}, "r²SCAN against HSE06": {"on_each_member's_sign": {"agree": 6, "disagree": 0}, "on_each_pair's_order": {"agree": 11, "disagree": 0, "too_close_to_tell": 4}, "mean_difference": 0.948, "mean_absolute_difference_as_percent_of_the_mean_size": 45.3, "mean_absolute_difference_in_changes_between_members_as_percent_of_their_mean_size": 19.9}, "r²SCAN+rVV10 against HSE06": {"on_each_member's_sign": {"agree": 2, "disagree": 0}, "on_each_pair's_order": {"agree": 0, "disagree": 0, "too_close_to_tell": 1}, "mean_difference": 1.03, "mean_absolute_difference_as_percent_of_the_mean_size": 76.1, "mean_absolute_difference_in_changes_between_members_as_percent_of_their_mean_size": null}}}]}